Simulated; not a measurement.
{"formula": "Zr21S8", "space_group": "I4/m", "property": "surface energy and work function", "of": {"face": "(1 1 0)", "terminations": ["S, with 3 Zr at 0.84 Å beneath it as cut", "Zr, with S at 0.75 Å beneath it as cut"]}, "method": {"name": "r²SCAN on a slab", "program": "dft", "known_error": "In our r²SCAN tests, work functions were 0.2 eV too low on average and up to 0.7 (37 faces of 16 crystals), and five elements' mean surface energies within 21% of measurement; compounds' are untested."}, "notes": ["The surface stress is rough: in our test on one face of a metal, it went from 0.8 to 1.9 N/m with the mesh and the thickness.", "The cut breaks 26.6 Zr–Zr (3.11 to 3.64 Å) and 19.9 Zr–S (2.60 to 2.78 Å) bonds per nm², for the two new faces together.", "The slab's two sides differ, so its energy and stress are their means, and any pair of numbers is in the order of the terminations.", "The slab is bare and stoichiometric. A learned potential (PET-OMat) chose its cut and starting positions, from which r²SCAN relaxed it, with its middle held. A reconstruction may have been missed, and no other thickness was tried."], "values": {"mean_surface_energy_J_per_m2": 1.66, "work_function_eV": [3.5, 3.63], "mean_tensile_surface_stress_averaged_over_directions_N_per_m": 1.3, "outer_atoms_move_out_from_slab_middle_A": [{"S": -0.13}, {"Zr": -0.35}]}, "structure": {"cell": {"a": 17.984, "c": 3.55}, "sites": [["Zr", "2a", 0, 0, 0], ["Zr", "8h", 0.0329, 0.2735, 0], ["Zr", "8h", 0.0845, 0.5466, 0], ["Zr", "8h", 0.1909, 0.3961, 0], ["Zr", "8h", 0.1945, 0.8, 0], ["Zr", "8h", 0.3645, 0.4544, 0], ["S", "8h", 0.067, 0.1328, 0], ["S", "8h", 0.2053, 0.6458, 0]], "relaxed_in": "r²SCAN", "starting_structure": "a calculated one from the Materials Project", "slab": {"atoms": 29, "thickness_A": 12.7, "surface_cell": {"a": 3.55, "b": 12.84, "gamma": 82.1}}}, "ground_state": {"method": "r²SCAN", "program": "dft", "energy_above_hull_meV_per_atom": 12, "magnetic_order": "none"}, "notes_on_the_results": {"notes": ["Another cut of this face gives 1.55 J/m², as the mean of its two sides."]}, "run_times": {"this_property": ["The learned potential PET-OMat, first guess at the structure, which DFT may not use (29 atoms): 18 s on 4 vCPUs (Intel Xeon).", "The learned potential PET-OMat, screening and relaxations of candidate slabs, 6 runs: from 15 s (at most 112 atoms) to 2.9 min (at most 193 atoms, 3 faces) on 16 vCPUs (AMD EPYC), summing to 9.9 min.", "r²SCAN relaxation in a fixed cell, 4 runs (cell with vacuum): from 64 s (29 atoms, 33 k-points, 6 steps) to 6.3 min (174 atoms, 9 k-points, 8 steps) on 16 vCPUs (AMD EPYC), summing to 10 min.", "r²SCAN single point, 7 runs: from 73 s (29 atoms, 80 k-points, cell with vacuum) to 4.0 min (174 atoms, 16 k-points, cell with vacuum) on 16 vCPUs (AMD EPYC), summing to 15 min.", "Together these used 9.4 vCPU-hours.", "These runs were for 4 cuts of its faces together."]}}